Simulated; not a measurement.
{"material": "CuSe₂ on InGaP₂(001)", "family": "metallic compounds on III–V and II–VI semiconductors", "design": {"semiconductor": "InGaP2", "face": "(001)", "contact": "CuSe2"}, "name": "CuSe₂ on InGaP₂(001)", "semiconductor": "InGaP2", "semiconductor_face": "(001)", "contact": "CuSe2", "contact_structure": "relaxed from COD 4105298", "contact_space_group": "Pnnm", "spin": "none, so any magnetic order is left out", "terminating_element": null, "segregated_element": null, "method": "Periodic cells of alternating semiconductor and contact, each with two interfaces and its own orientation of the contact, which takes the strain. The learned potential PET-MAD chose each cell's endings and arrangement. Our DFT code then relaxed all but the semiconductor's middle in r²SCAN (PAW, 480 eV). A barrier joins r²SCAN's Fermi level to the bulk's HSE06 band edges through the electrostatic potential in that middle, with spin–orbit coupling in the valence edge. It and the interface energy are means of the cell's two interfaces. The interface energy is against the bulk semiconductor and the strained contact, whose strain energy is the learned potential's, at the chemical potentials given, which are in the middle of any range that is left free, and against the pure element for any added atoms. That with no reservoir has each cell at the potentials that favour it least, of those that the two crystals allow with the difference between the two mixed elements held as given. A relaxation has settled once its forces are under 0.12 eV/Å and the next step promises under 0.03 eV, or once they are under 0.35 eV/Å and two steps have gained under 0.03 eV.", "check_against_measurements": {"summary": "This method failed its comparison with measurements on such contacts. Against 47 published barriers of cleanly laid contacts on III–V crystals, nearly all pure metals and two on an antimony-covered face, it was 0.30 eV off (root mean square), and 0.19 eV too low on average. The difference between two contacts on one crystal was 0.22 eV off, which is worse than the 0.17 eV of predicting none, though the difference between two semiconductors under one metal did beat that. These compounds, the ordered alloys and interface energies are unchecked. So these values are this method's, and aren't known to be a real contact's.", "properties": {}}, "notes": ["every interface is clean and at 0 K; the search lets the outer 3 to 4 Å of each crystal mix, which for a reactive metal can take up most or all of the contact, as that may be only 11 Å thick", "the search is short and can miss the lowest arrangement, and the barriers have no image lowering or band bending", "the k-mesh is shifted to leave out the zone's centre, so states at a band's very edge aren't sampled; a negative barrier means that the Fermi level lies in the band, and its size is rough", "VASP supplied the band edges' small steps from the k-mesh to the true extrema, and the spin–orbit shift", "the two mixed elements' chemical potentials differ as the energies of formation of InP and GaP do, or as nearly as the contact allows", "InGaP₂ is an ordered crystal, which stands for the alloy with equal parts"], "caution": "Some of these results are doubtful; see the notes after them.", "electron_barrier_eV": 1.07, "hole_barrier_eV": 0.66, "hse06_band_gap_eV": 1.73, "interface_energy_J_per_m2": -0.38, "interface_energy_with_no_reservoir_J_per_m2": -0.07, "values_are": "means over the cells", "cells_without_a_result": 0, "barrier_standard_error_eV": 0.16, "barrier_standard_error_is": "from the difference between a cell's two interfaces", "chemical_potentials_against_the_elements_eV": {"In": -0.35, "Ga": -0.64, "P": -0.35, "Cu": -0.2, "Se": -0.1}, "cells": [{"contact_face": "(101)", "contact_strains_percent": [2.2, 0.7], "area_angstrom2": 80.1, "formula": "Cu16Ga21In26P40Se39", "electron_barrier_eV": 1.01, "hole_barrier_eV": 0.72, "interface_energy_J_per_m2": -0.43, "rough_electron_barriers_at_the_semiconductors_upper_and_lower_faces_from_the_field_in_its_middle_eV": [0.53, 1.49], "k_mesh": [4, 4, 1], "largest_force_eV_per_angstrom": 0.1, "relaxation_settled": true, "thickest_mixed_layer_angstrom": 1.5, "contact_atoms": 55, "contact_atoms_over_3.6_angstrom_from_the_semiconductors": 41, "structure_from_the_learned_potential": {"lattice_angstrom": [[4.002, 8.004, 0.0], [-8.004, 4.002, 0.0], [-1.887, -3.349, 41.738]], "species": ["Se", "Se", "Se", "Cu", "Cu", "Se", "Se", "Se", "Cu", "Cu", "Se", "Se", "Se", "Se", "Se", "In", "In", "In", "In", "In", "P", "P", "P", "P", "P", "Ga", "Ga", "Ga", "Ga", "Ga", "P", "P", "P", "P", "P", "In", "In", "In", "In", "In", "P", "P", "P", "P", "P", "Ga", "Ga", "Ga", "Ga", "Ga", "P", "P", "P", "P", "P", "In", "In", "In", "In", "In", "P", "P", "P", "P", "P", "Ga", "Ga", "Ga", "Ga", "Ga", "P", "P", "P", "P", "P", "In", "In", "In", "In", "In", "P", "P", "P", "P", "P", "Ga", "Ga", "Ga", "Ga", "Ga", "P", "P", "P", "P", "P", "In", "In", "In", "In", "In", "Se", "Se", "Se", "Se", "Se", "Ga", "In", "Cu", "Se", "Se", "Se", "Se", "Se", "Cu", "Cu", "Cu", "Se", "Se", "Se", "Se", "Se", "Se", "Cu", "Cu", "Cu", "Cu", "Se", "Se", "Se", "Se", "Se", "Se", "Se", "Se", "Cu", "Cu", "Cu", "Cu", "Se", "Se", "Se", "Se"], "cartesian_positions_angstrom": [[2.705, 6.159, -15.384], [-0.222, 8.164, -14.966], [-6.161, 5.857, -14.91], [-5.656, 3.501, -14.757], [-2.58, 7.757, -14.788], [-3.623, 2.341, -14.351], [-3.475, 9.865, -14.019], [-4.02, 6.035, -13.883], [-4.069, 3.909, -12.514], [-3.946, 7.972, -12.431], [2.023, 8.01, -11.563], [-1.896, 4.004, -11.54], [1.868, 4.039, -11.537], [-1.773, 7.998, -11.469], [-6.188, 3.994, -11.472], [-2.001, 1.948, -9.932], [2.0, 6.078, -9.924], [-6.014, 6.048, -9.884], [-1.995, 5.976, -9.857], [-2.002, 10.004, -9.828], [-4.01, 6.01, -8.327], [-3.977, 2.011, -8.32], [-0.016, 2.016, -8.328], [-4.028, 10.003, -8.318], [0.017, 6.001, -8.317], [-3.999, 4.005, -7.025], [-4.004, 8.012, -7.022], [0.002, 0.011, -7.035], [0.004, 4.005, -7.024], [0.005, 8.006, -7.03], [-6.002, 4.002, -5.709], [2.003, 3.998, -5.701], [2.006, 8.004, -5.706], [-1.999, 4.005, -5.704], [-1.997, 8.004, -5.708], [-2.001, 10.005, -4.164], [-6.003, 6.003, -4.164], [2.001, 6.003, -4.164], [-2.001, 2.001, -4.164], [-2.001, 6.003, -4.164], [0.0, 10.005, -2.616], [-4.002, 6.003, -2.616], [-4.002, 10.005, -2.616], [0.0, 2.001, -2.616], [0.0, 6.003, -2.616], [-4.002, 4.002, -1.308], [-4.002, 8.004, -1.308], [0.0, 0.0, -1.308], [0.0, 4.002, -1.308], [0.0, 8.004, -1.308], [-6.003, 4.002, 0.0], [2.001, 4.002, 0.0], [2.001, 8.004, 0.0], [-2.001, 4.002, 0.0], [-2.001, 8.004, 0.0], [-2.001, 10.005, 1.549], [-6.003, 6.003, 1.549], [2.001, 6.003, 1.549], [-2.001, 2.001, 1.549], [-2.001, 6.003, 1.549], [0.0, 10.005, 3.098], [-4.002, 6.003, 3.098], [-4.002, 10.005, 3.098], [0.0, 2.001, 3.098], [0.0, 6.003, 3.098], [-4.002, 4.002, 4.406], [-4.002, 8.004, 4.406], [0.0, 0.0, 4.406], [0.0, 4.002, 4.406], [0.0, 8.004, 4.406], [-6.003, 3.998, 5.716], [2.001, 4.0, 5.716], [2.002, 8.002, 5.714], [-2.0, 3.993, 5.717], [-2.002, 7.996, 5.714], [-2.008, 9.998, 7.252], [-6.009, 6.002, 7.256], [-2.006, 5.995, 7.257], [2.002, 6.004, 7.255], [-2.0, 1.995, 7.262], [-0.008, 9.991, 8.808], [-0.0, 5.998, 8.809], [-4.009, 5.991, 8.814], [-4.004, 10.004, 8.817], [0.001, 1.986, 8.823], [-4.005, 7.998, 10.1], [-4.027, 3.984, 10.106], [-0.0, 3.998, 10.101], [0.008, 7.996, 10.108], [-3.99, 11.996, 10.133], [-2.019, 4.0, 11.391], [-5.997, 7.974, 11.418], [-2.002, 8.014, 11.423], [2.0, 8.005, 11.433], [-5.996, 3.994, 11.473], [-2.039, 6.004, 12.906], [2.001, 5.979, 12.92], [-1.956, 2.027, 12.94], [-6.05, 6.016, 13.004], [-2.002, 9.977, 13.001], [-0.038, 5.76, 14.534], [-0.024, 1.842, 14.607], [-3.947, 2.188, 14.623], [-3.988, 5.872, 14.666], [-4.045, 10.042, 14.669], [-3.914, 7.943, 15.959], [0.125, 7.947, 16.023], [0.369, 2.657, 16.928], [-1.385, 4.282, 17.395], [-2.031, 8.409, 17.344], [-6.876, 4.402, 17.519], [1.892, 7.052, 17.597], [-5.535, 7.686, 17.803], [-0.912, 0.965, 18.563], [0.608, 5.256, 18.498], [-1.781, 6.344, 18.459], [-5.098, 5.391, 18.72], [-2.462, 2.744, 18.875], [-2.289, 6.922, 20.683], [-0.236, 0.999, 20.878], [-1.801, 10.437, 20.555], [0.327, 4.644, 20.781], [-3.697, 9.089, 21.455], [-1.751, 3.054, 21.218], [0.124, 6.968, 21.535], [-5.72, 4.89, 21.258], [2.784, 7.08, 21.825], [-3.219, 5.063, 21.839], [-5.731, 7.606, 21.735], [0.118, 9.437, 21.526], [-2.805, 9.079, 23.711], [-1.106, 3.078, 23.628], [-6.418, 4.61, 23.719], [-0.343, 6.667, 23.941], [-4.427, 11.139, 24.325], [-2.487, 5.136, 24.294], [-0.322, 9.138, 23.965], [-6.345, 7.252, 24.121], [-1.997, 1.243, 24.787], [-3.83, 7.255, 24.742], [1.557, 5.681, 24.891], [-4.538, 3.584, 24.673]]}, "structure_relaxed_in_r2scan": {"lattice_angstrom": [[4.002, 8.004, 0.0], [-8.004, 4.002, 0.0], [-1.944, -3.363, 41.79]], "species": ["Se", "Se", "Se", "Cu", "Cu", "Se", "Se", "Se", "Cu", "Cu", "Se", "Se", "Se", "Se", "Se", "In", "In", "In", "In", "In", "P", "P", "P", "P", "P", "Ga", "Ga", "Ga", "Ga", "Ga", "P", "P", "P", "P", "P", "In", "In", "In", "In", "In", "P", "P", "P", "P", "P", "Ga", "Ga", "Ga", "Ga", "Ga", "P", "P", "P", "P", "P", "In", "In", "In", "In", "In", "P", "P", "P", "P", "P", "Ga", "Ga", "Ga", "Ga", "Ga", "P", "P", "P", "P", "P", "In", "In", "In", "In", "In", "P", "P", "P", "P", "P", "Ga", "Ga", "Ga", "Ga", "Ga", "P", "P", "P", "P", "P", "In", "In", "In", "In", "In", "Se", "Se", "Se", "Se", "Se", "Ga", "In", "Cu", "Se", "Se", "Se", "Se", "Se", "Cu", "Cu", "Cu", "Se", "Se", "Se", "Se", "Se", "Se", "Cu", "Cu", "Cu", "Cu", "Se", "Se", "Se", "Se", "Se", "Se", "Se", "Se", "Cu", "Cu", "Cu", "Cu", "Se", "Se", "Se", "Se"], "cartesian_positions_angstrom": [[2.728, 6.146, -15.384], [-0.21, 8.142, -15.01], [-6.184, 5.872, -14.938], [-5.534, 3.55, -14.771], [-2.568, 7.685, -14.782], [-3.587, 2.291, -14.312], [-3.439, 9.821, -14.058], [-4.064, 6.036, -13.876], [-4.094, 3.901, -12.574], [-3.945, 8.007, -12.456], [2.044, 8.007, -11.568], [-1.938, 4.008, -11.541], [1.87, 4.028, -11.538], [-1.781, 7.998, -11.46], [-6.2, 3.991, -11.462], [-2.014, 1.945, -9.934], [1.998, 6.071, -9.921], [-6.022, 6.039, -9.872], [-2.009, 5.976, -9.851], [-2.008, 10.004, -9.818], [-4.018, 6.008, -8.318], [-3.981, 2.007, -8.314], [-0.027, 2.015, -8.325], [-4.032, 9.998, -8.31], [0.012, 5.997, -8.319], [-4.004, 4.003, -7.019], [-4.01, 8.008, -7.013], [-0.004, 0.007, -7.031], [-0.003, 4.004, -7.02], [-0.002, 8.001, -7.026], [-6.008, 4.003, -5.708], [1.995, 4.0, -5.7], [2.0, 8.005, -5.706], [-2.004, 4.006, -5.704], [-2.002, 8.004, -5.706], [-2.001, 10.005, -4.164], [-6.003, 6.003, -4.164], [2.001, 6.003, -4.164], [-2.001, 2.001, -4.164], [-2.001, 6.003, -4.164], [0.0, 10.005, -2.616], [-4.002, 6.003, -2.616], [-4.002, 10.005, -2.616], [0.0, 2.001, -2.616], [0.0, 6.003, -2.616], [-4.002, 4.002, -1.308], [-4.002, 8.004, -1.308], [0.0, 0.0, -1.308], [0.0, 4.002, -1.308], [0.0, 8.004, -1.308], [-6.003, 4.002, 0.0], [2.001, 4.002, 0.0], [2.001, 8.004, 0.0], [-2.001, 4.002, 0.0], [-2.001, 8.004, 0.0], [-2.001, 10.005, 1.549], [-6.003, 6.003, 1.549], [2.001, 6.003, 1.549], [-2.001, 2.001, 1.549], [-2.001, 6.003, 1.549], [0.0, 10.005, 3.098], [-4.002, 6.003, 3.098], [-4.002, 10.005, 3.098], [0.0, 2.001, 3.098], [0.0, 6.003, 3.098], [-4.002, 4.002, 4.406], [-4.002, 8.004, 4.406], [0.0, 0.0, 4.406], [0.0, 4.002, 4.406], [0.0, 8.004, 4.406], [-6.003, 4.0, 5.719], [2.001, 4.002, 5.719], [2.002, 8.004, 5.718], [-2.0, 3.996, 5.72], [-2.002, 7.998, 5.718], [-2.004, 10.0, 7.253], [-6.005, 6.003, 7.257], [-2.003, 5.996, 7.257], [2.006, 6.005, 7.257], [-1.998, 1.996, 7.262], [-0.004, 9.993, 8.811], [0.002, 5.999, 8.812], [-4.005, 5.995, 8.816], [-3.999, 10.007, 8.82], [0.004, 1.989, 8.826], [-4.002, 8.0, 10.104], [-4.022, 3.986, 10.108], [0.0, 4.0, 10.107], [0.012, 7.996, 10.113], [-3.987, 11.998, 10.139], [-2.017, 4.007, 11.395], [-5.996, 7.984, 11.418], [-1.998, 8.022, 11.422], [2.004, 8.017, 11.436], [-5.989, 3.994, 11.471], [-2.035, 6.011, 12.918], [2.01, 5.99, 12.929], [-1.941, 2.038, 12.96], [-6.047, 6.02, 13.008], [-1.994, 9.981, 13.013], [-0.027, 5.74, 14.534], [-0.01, 1.803, 14.619], [-3.94, 2.185, 14.633], [-3.989, 5.869, 14.667], [-4.037, 10.053, 14.673], [-3.923, 7.951, 15.952], [0.136, 7.932, 16.033], [0.35, 2.643, 16.933], [-1.402, 4.258, 17.418], [-2.034, 8.382, 17.336], [-6.836, 4.407, 17.519], [1.905, 7.018, 17.604], [-5.549, 7.697, 17.788], [-0.863, 0.943, 18.556], [0.569, 5.252, 18.509], [-1.848, 6.311, 18.468], [-5.056, 5.427, 18.71], [-2.458, 2.689, 18.898], [-2.296, 6.934, 20.689], [-0.238, 1.013, 20.898], [-1.808, 10.485, 20.604], [0.329, 4.654, 20.814], [-3.675, 9.031, 21.392], [-1.773, 3.071, 21.231], [0.099, 6.983, 21.552], [-5.718, 4.916, 21.276], [2.812, 7.037, 21.759], [-3.222, 5.081, 21.879], [-5.755, 7.58, 21.773], [0.128, 9.446, 21.504], [-2.803, 9.075, 23.688], [-1.129, 3.131, 23.644], [-6.464, 4.602, 23.743], [-0.336, 6.7, 23.965], [-4.464, 11.127, 24.28], [-2.469, 5.18, 24.334], [-0.326, 9.175, 23.984], [-6.387, 7.241, 24.157], [-2.01, 1.254, 24.744], [-3.812, 7.284, 24.801], [1.589, 5.69, 24.86], [-4.57, 3.577, 24.658]]}}, {"contact_face": "(110)", "contact_strains_percent": [6.1, 0.4], "area_angstrom2": 64.1, "formula": "Cu12Ga17In21P32Se28", "electron_barrier_eV": 0.94, "hole_barrier_eV": 0.79, "interface_energy_J_per_m2": -0.49, "rough_electron_barriers_at_the_semiconductors_upper_and_lower_faces_from_the_field_in_its_middle_eV": [0.88, 1.01], "k_mesh": [4, 4, 1], "largest_force_eV_per_angstrom": 0.06, "relaxation_settled": true, "thickest_mixed_layer_angstrom": 2.6, "contact_atoms": 40, "contact_atoms_over_3.6_angstrom_from_the_semiconductors": 26, "structure_from_the_learned_potential": {"lattice_angstrom": [[8.004, 0.0, 0.0], [0.0, 8.004, 0.0], [3.7, -0.224, 39.775]], "species": ["Se", "Se", "Se", "Se", "Cu", "Cu", "Cu", "Cu", "Se", "Se", "Se", "Se", "In", "In", "In", "In", "P", "P", "P", "P", "Ga", "Ga", "Ga", "Ga", "P", "P", "P", "P", "In", "In", "In", "In", "P", "P", "P", "P", "Ga", "Ga", "Ga", "Ga", "P", "P", "P", "P", "In", "In", "In", "In", "P", "P", "P", "P", "Ga", "Ga", "Ga", "Ga", "P", "P", "P", "P", "In", "In", "In", "In", "P", "P", "P", "P", "Ga", "Ga", "Ga", "Ga", "P", "P", "P", "P", "In", "In", "In", "In", "Se", "Se", "Se", "Se", "Ga", "Se", "Se", "In", "Se", "Se", "Cu", "Cu", "Cu", "Se", "Se", "Se", "Se", "Cu", "Se", "Se", "Se", "Se", "Cu", "Cu", "Cu", "Cu", "Se", "Se", "Se", "Se"], "cartesian_positions_angstrom": [[5.831, 7.105, -14.592], [1.836, 7.129, -14.644], [7.853, 2.154, -14.019], [3.854, 2.167, -14.033], [5.838, 3.401, -13.624], [1.809, 3.426, -13.667], [3.861, 7.867, -13.229], [7.896, 7.894, -13.146], [1.926, 8.012, -11.543], [5.913, 8.027, -11.528], [2.499, 4.018, -11.454], [6.516, 4.021, -11.429], [5.988, 2.045, -9.865], [1.985, 2.043, -9.883], [1.926, 5.992, -9.894], [5.926, 6.006, -9.888], [8.002, 2.0, -8.324], [3.99, 2.003, -8.325], [7.952, 6.016, -8.335], [3.946, 6.014, -8.333], [0.025, 0.005, -7.02], [-0.011, 4.01, -7.028], [4.023, 8.009, -7.021], [3.989, 4.01, -7.026], [6.023, -0.001, -5.713], [5.993, 4.003, -5.716], [2.021, 8.002, -5.71], [1.99, 4.003, -5.714], [6.003, 6.003, -4.164], [6.003, 2.001, -4.164], [2.001, 6.003, -4.164], [2.001, 2.001, -4.164], [8.004, 6.003, -2.616], [0.0, 2.001, -2.616], [4.002, 6.003, -2.616], [4.002, 2.001, -2.616], [0.0, 0.0, -1.308], [0.0, 4.002, -1.308], [4.002, 8.004, -1.308], [4.002, 4.002, -1.308], [6.003, 0.0, 0.0], [6.003, 4.002, 0.0], [2.001, 8.004, 0.0], [2.001, 4.002, 0.0], [6.003, 6.003, 1.549], [6.003, 2.001, 1.549], [2.001, 6.003, 1.549], [2.001, 2.001, 1.549], [8.004, 6.003, 3.098], [0.0, 2.001, 3.098], [4.002, 6.003, 3.098], [4.002, 2.001, 3.098], [0.0, 0.0, 4.406], [0.0, 4.002, 4.406], [4.002, 8.004, 4.406], [4.002, 4.002, 4.406], [6.004, -0.003, 5.711], [6.003, 3.995, 5.711], [2.002, 7.997, 5.714], [2.002, 3.995, 5.713], [1.998, 5.996, 7.263], [6.0, 6.0, 7.254], [5.996, 1.997, 7.263], [2.002, 1.995, 7.264], [4.004, 6.009, 8.808], [8.0, 1.982, 8.808], [7.996, 5.98, 8.807], [4.0, 1.997, 8.822], [7.996, 7.98, 10.109], [4.012, 4.013, 10.111], [4.0, 7.998, 10.131], [-0.005, 3.979, 10.115], [1.981, 0.031, 11.423], [6.012, 0.014, 11.436], [2.005, 4.03, 11.41], [6.007, 3.993, 11.435], [2.011, 6.042, 12.953], [5.953, 6.016, 12.954], [5.889, 2.014, 13.004], [2.105, 2.058, 12.957], [8.021, 1.897, 14.56], [3.988, 5.587, 14.567], [7.996, 6.108, 14.644], [3.966, 1.671, 14.622], [7.917, 3.953, 15.806], [5.924, 3.889, 17.194], [1.912, 4.192, 17.193], [4.823, 6.318, 17.109], [6.412, 0.258, 17.089], [2.543, 1.947, 17.821], [4.926, 1.766, 18.059], [1.249, 5.457, 19.127], [6.713, 4.966, 19.092], [7.508, 7.018, 19.714], [3.149, 6.894, 19.172], [5.577, 1.66, 20.401], [1.66, 1.784, 20.153], [3.624, 2.727, 21.323], [5.763, 3.953, 21.01], [1.581, 4.0, 21.033], [7.646, 6.743, 22.135], [3.622, 6.96, 21.613], [7.507, 4.299, 22.795], [3.424, 4.869, 22.776], [5.707, 0.149, 22.922], [1.584, 0.035, 22.972], [7.62, 1.799, 23.363], [3.59, 1.39, 23.39], [5.395, 4.715, 24.285], [1.5, 4.683, 24.321]]}, "structure_relaxed_in_r2scan": {"lattice_angstrom": [[8.004, 0.0, 0.0], [0.0, 8.004, 0.0], [3.735, -0.243, 39.806]], "species": ["Se", "Se", "Se", "Se", "Cu", "Cu", "Cu", "Cu", "Se", "Se", "Se", "Se", "In", "In", "In", "In", "P", "P", "P", "P", "Ga", "Ga", "Ga", "Ga", "P", "P", "P", "P", "In", "In", "In", "In", "P", "P", "P", "P", "Ga", "Ga", "Ga", "Ga", "P", "P", "P", "P", "In", "In", "In", "In", "P", "P", "P", "P", "Ga", "Ga", "Ga", "Ga", "P", "P", "P", "P", "In", "In", "In", "In", "P", "P", "P", "P", "Ga", "Ga", "Ga", "Ga", "P", "P", "P", "P", "In", "In", "In", "In", "Se", "Se", "Se", "Se", "Ga", "Se", "Se", "In", "Se", "Se", "Cu", "Cu", "Cu", "Se", "Se", "Se", "Se", "Cu", "Se", "Se", "Se", "Se", "Cu", "Cu", "Cu", "Cu", "Se", "Se", "Se", "Se"], "cartesian_positions_angstrom": [[5.825, 7.093, -14.589], [1.838, 7.126, -14.614], [7.841, 2.155, -14.057], [3.842, 2.175, -14.066], [5.828, 3.402, -13.648], [1.79, 3.438, -13.686], [3.884, 7.858, -13.17], [7.908, 7.89, -13.149], [1.932, 8.013, -11.541], [5.923, 8.025, -11.542], [2.527, 4.013, -11.474], [6.542, 4.012, -11.451], [5.987, 2.047, -9.878], [1.985, 2.049, -9.892], [1.934, 5.978, -9.904], [5.932, 5.99, -9.906], [8.0, 1.996, -8.332], [3.991, 1.998, -8.332], [7.955, 6.012, -8.346], [3.953, 6.01, -8.344], [0.022, -0.0, -7.024], [-0.012, 4.006, -7.034], [4.021, 8.004, -7.025], [3.989, 4.005, -7.031], [6.019, -0.001, -5.715], [5.992, 4.004, -5.719], [2.018, 8.003, -5.713], [1.989, 4.004, -5.718], [6.003, 6.003, -4.164], [6.003, 2.001, -4.164], [2.001, 6.003, -4.164], [2.001, 2.001, -4.164], [8.004, 6.003, -2.616], [0.0, 2.001, -2.616], [4.002, 6.003, -2.616], [4.002, 2.001, -2.616], [0.0, 0.0, -1.308], [0.0, 4.002, -1.308], [4.002, 8.004, -1.308], [4.002, 4.002, -1.308], [6.003, 0.0, 0.0], [6.003, 4.002, 0.0], [2.001, 8.004, 0.0], [2.001, 4.002, 0.0], [6.003, 6.003, 1.549], [6.003, 2.001, 1.549], [2.001, 6.003, 1.549], [2.001, 2.001, 1.549], [8.004, 6.003, 3.098], [0.0, 2.001, 3.098], [4.002, 6.003, 3.098], [4.002, 2.001, 3.098], [0.0, 0.0, 4.406], [0.0, 4.002, 4.406], [4.002, 8.004, 4.406], [4.002, 4.002, 4.406], [6.003, 0.002, 5.714], [6.002, 3.999, 5.715], [2.001, 8.001, 5.718], [2.002, 3.999, 5.718], [2.0, 5.999, 7.266], [6.003, 6.004, 7.256], [6.0, 2.0, 7.266], [2.004, 1.998, 7.268], [4.007, 6.014, 8.81], [8.003, 1.988, 8.815], [7.998, 5.986, 8.812], [4.003, 2.003, 8.825], [7.998, 7.985, 10.117], [4.013, 4.018, 10.117], [4.002, 8.002, 10.136], [-0.003, 3.986, 10.125], [1.984, 0.037, 11.43], [6.013, 0.019, 11.445], [2.008, 4.043, 11.415], [6.006, 4.0, 11.446], [2.031, 6.051, 12.97], [5.95, 6.021, 12.976], [5.885, 2.017, 13.023], [2.12, 2.067, 12.965], [8.033, 1.903, 14.556], [3.99, 5.556, 14.59], [8.004, 6.117, 14.64], [3.968, 1.644, 14.64], [7.929, 3.963, 15.802], [5.933, 3.902, 17.177], [1.901, 4.191, 17.223], [4.826, 6.335, 17.13], [6.42, 0.268, 17.091], [2.564, 1.937, 17.834], [4.953, 1.801, 18.055], [1.249, 5.463, 19.154], [6.695, 4.942, 19.113], [7.473, 6.999, 19.739], [3.139, 6.912, 19.177], [5.541, 1.694, 20.402], [1.59, 1.796, 20.087], [3.579, 2.666, 21.372], [5.742, 3.964, 21.066], [1.588, 3.992, 21.05], [7.637, 6.734, 22.179], [3.625, 6.99, 21.623], [7.517, 4.303, 22.812], [3.434, 4.865, 22.725], [5.745, 0.119, 22.968], [1.556, 0.036, 23.006], [7.644, 1.787, 23.368], [3.617, 1.309, 23.413], [5.375, 4.718, 24.299], [1.519, 4.666, 24.318]]}}, {"contact_face": "(100)", "contact_strains_percent": [6.1, -3.1], "area_angstrom2": 96.1, "formula": "Cu20Ga31In32P54Se47", "electron_barrier_eV": 1.26, "hole_barrier_eV": 0.48, "interface_energy_J_per_m2": -0.23, "k_mesh": [4, 2, 1], "largest_force_eV_per_angstrom": 0.055, "relaxation_settled": true, "thickest_mixed_layer_angstrom": 3.9, "contact_atoms": 67, "contact_atoms_over_3.6_angstrom_from_the_semiconductors": 43, "structure_from_the_learned_potential": {"lattice_angstrom": [[8.004, 0.0, 0.0], [0.0, 12.006, 0.0], [-1.861, -2.091, 44.798]], "species": ["Cu", "Cu", "Se", "Se", "Se", "Se", "Se", "In", "Se", "Se", "Se", "Se", "In", "Se", "Cu", "Cu", "Se", "Se", "Se", "Se", "Se", "Se", "Ga", "Ga", "Ga", "Ga", "Ga", "Ga", "P", "P", "P", "P", "P", "P", "In", "In", "In", "In", "In", "In", "P", "P", "P", "P", "P", "P", "Ga", "Ga", "Ga", "Ga", "Ga", "Ga", "P", "P", "P", "P", "P", "P", "In", "In", "In", "In", "In", "In", "P", "P", "P", "P", "P", "P", "Ga", "Ga", "Ga", "Ga", "Ga", "Ga", "P", "P", "P", "P", "P", "P", "In", "In", "In", "In", "In", "In", "P", "P", "P", "P", "P", "P", "Ga", "Ga", "Ga", "Ga", "Ga", "Ga", "P", "P", "P", "P", "P", "P", "In", "In", "In", "In", "In", "In", "P", "P", "P", "P", "P", "P", "Ga", "Ga", "Ga", "Ga", "Ga", "Ga", "P", "P", "P", "P", "P", "P", "In", "In", "In", "In", "In", "In", "Se", "Se", "Se", "Se", "Se", "Se", "Cu", "Ga", "Cu", "Se", "Cu", "Se", "Se", "Se", "Se", "Cu", "Se", "Se", "Cu", "Cu", "Cu", "Cu", "Se", "Se", "Se", "Se", "Se", "Se", "Se", "Se", "Se", "Se", "Cu", "Cu", "Cu", "Cu", "Se", "Se", "Se", "Se", "Se", "Se", "Se", "Se", "Cu", "Cu", "Cu", "Cu"], "cartesian_positions_angstrom": [[3.078, 8.778, -20.192], [7.97, 2.671, -19.896], [4.026, 2.662, -19.211], [2.372, 9.933, -18.192], [6.528, 10.586, -18.016], [5.72, 8.374, -17.814], [8.312, 0.841, -18.408], [7.933, 6.887, -17.909], [1.272, 4.636, -17.818], [5.597, 4.959, -17.409], [3.612, 11.699, -17.297], [1.889, 8.186, -16.451], [3.274, 5.861, -16.704], [1.81, 1.176, -16.638], [6.24, 5.768, -15.248], [1.98, 9.759, -14.58], [4.026, 1.953, -14.237], [7.783, 10.071, -14.117], [7.876, 2.029, -14.192], [0.232, 6.032, -14.147], [4.193, 10.024, -14.12], [4.128, 5.973, -14.113], [7.979, 8.044, -12.73], [-0.032, 0.116, -12.731], [8.03, 3.932, -12.758], [4.012, 12.086, -12.73], [4.013, 3.82, -12.746], [4.016, 8.084, -12.672], [1.992, 0.017, -11.443], [1.992, 8.023, -11.425], [2.021, 3.998, -11.436], [6.007, 7.985, -11.39], [5.992, 0.037, -11.388], [6.017, 4.012, -11.442], [2.009, 6.0, -9.899], [1.998, 10.04, -9.888], [5.994, 5.979, -9.866], [2.007, 2.001, -9.883], [6.002, 10.029, -9.883], [6.007, 2.03, -9.864], [3.994, 6.006, -8.316], [3.998, 10.011, -8.325], [0.008, 6.003, -8.332], [0.008, 2.009, -8.317], [-0.001, 10.006, -8.327], [4.002, 2.013, -8.315], [0.003, 0.003, -7.023], [0.007, 4.008, -7.023], [0.004, 8.006, -7.025], [4.005, 12.014, -7.024], [3.997, 4.006, -7.014], [4.003, 8.012, -7.021], [6.006, -0.0, -5.713], [6.009, 4.003, -5.714], [6.006, 8.004, -5.713], [2.005, 12.005, -5.712], [1.998, 4.003, -5.705], [2.005, 8.005, -5.712], [6.003, 10.005, -4.164], [6.003, 2.001, -4.164], [6.003, 6.003, -4.164], [2.001, 10.005, -4.164], [2.001, 2.001, -4.164], [2.001, 6.003, -4.164], [8.004, 10.005, -2.616], [0.0, 2.001, -2.616], [0.0, 6.003, -2.616], [4.002, 10.005, -2.616], [4.002, 2.001, -2.616], [4.002, 6.003, -2.616], [0.0, 0.0, -1.308], [0.0, 4.002, -1.308], [0.0, 8.004, -1.308], [4.002, 12.006, -1.308], [4.002, 4.002, -1.308], [4.002, 8.004, -1.308], [6.003, 0.0, 0.0], [6.003, 4.002, 0.0], [6.003, 8.004, 0.0], [2.001, 12.006, 0.0], [2.001, 4.002, 0.0], [2.001, 8.004, 0.0], [6.003, 10.005, 1.549], [6.003, 2.001, 1.549], [6.003, 6.003, 1.549], [2.001, 10.005, 1.549], [2.001, 2.001, 1.549], [2.001, 6.003, 1.549], [8.004, 10.005, 3.098], [0.0, 2.001, 3.098], [0.0, 6.003, 3.098], [4.002, 10.005, 3.098], [4.002, 2.001, 3.098], [4.002, 6.003, 3.098], [0.0, 0.0, 4.406], [0.0, 4.002, 4.406], [0.0, 8.004, 4.406], [4.002, 12.006, 4.406], [4.002, 4.002, 4.406], [4.002, 8.004, 4.406], [6.004, -0.006, 5.708], [6.005, 3.998, 5.707], [6.003, 7.999, 5.713], [2.002, 11.997, 5.708], [2.002, 3.998, 5.705], [2.003, 7.997, 5.711], [1.999, 1.998, 7.255], [6.0, 1.998, 7.26], [2.001, 5.996, 7.268], [6.002, 10.003, 7.266], [6.0, 5.995, 7.268], [1.999, 9.999, 7.267], [-0.001, 1.991, 8.801], [3.998, 1.996, 8.802], [4.001, 10.004, 8.807], [8.003, 9.998, 8.813], [4.0, 5.993, 8.82], [8.003, 5.988, 8.816], [3.998, 8.002, 10.122], [0.003, 7.996, 10.125], [3.999, 0.002, 10.124], [-0.0, 3.983, 10.118], [-0.002, -0.006, 10.127], [3.999, 3.984, 10.121], [6.0, 8.014, 11.418], [2.003, 8.024, 11.431], [5.998, -0.016, 11.419], [2.002, -0.026, 11.418], [6.003, 3.957, 11.431], [2.0, 3.977, 11.429], [6.01, 5.991, 12.911], [1.986, 6.006, 12.932], [5.946, 10.002, 13.004], [2.025, 10.006, 13.036], [1.952, 1.969, 12.973], [6.046, 1.963, 13.005], [7.97, 10.155, 14.597], [4.004, 10.007, 14.627], [4.013, 6.052, 14.605], [7.988, 6.021, 14.612], [0.015, 1.87, 14.671], [3.983, 1.848, 14.636], [-0.016, 3.936, 15.869], [4.033, 3.946, 15.877], [-0.166, 8.126, 15.918], [2.053, 7.937, 16.757], [5.998, 6.175, 17.715], [5.992, 3.846, 17.211], [2.032, 4.028, 17.257], [6.048, 8.464, 17.404], [2.152, 9.993, 17.796], [2.074, 6.209, 18.372], [8.019, 11.544, 19.188], [7.85, 5.898, 19.17], [7.425, 3.896, 20.518], [6.527, 9.554, 19.448], [2.734, 3.774, 19.608], [3.372, 9.973, 19.877], [3.936, 0.125, 18.826], [4.381, 5.656, 19.554], [7.313, 1.489, 20.702], [7.536, 7.636, 20.728], [3.403, 1.619, 20.552], [3.024, 7.528, 20.294], [1.278, 10.695, 21.042], [1.501, 4.527, 21.589], [5.265, 10.397, 21.332], [5.436, 4.719, 21.564], [1.445, 0.924, 21.953], [1.496, 6.921, 22.084], [5.33, 0.808, 21.939], [6.313, 6.691, 22.561], [1.671, 2.889, 23.357], [1.68, 8.801, 23.561], [5.473, 2.484, 23.659], [5.707, 8.893, 23.29], [8.408, 12.046, 24.048], [7.14, 5.559, 24.516], [3.902, 11.569, 24.346], [3.344, 5.651, 24.735], [7.603, 3.147, 24.568], [7.678, 9.756, 24.502], [3.571, 3.294, 24.876], [3.746, 9.196, 24.699]]}, "structure_relaxed_in_r2scan": {"lattice_angstrom": [[8.004, 0.0, 0.0], [0.0, 12.006, 0.0], [-1.809, -2.139, 44.879]], "species": ["Cu", "Cu", "Se", "Se", "Se", "Se", "Se", "In", "Se", "Se", "Se", "Se", "In", "Se", "Cu", "Cu", "Se", "Se", "Se", "Se", "Se", "Se", "Ga", "Ga", "Ga", "Ga", "Ga", "Ga", "P", "P", "P", "P", "P", "P", "In", "In", "In", "In", "In", "In", "P", "P", "P", "P", "P", "P", "Ga", "Ga", "Ga", "Ga", "Ga", "Ga", "P", "P", "P", "P", "P", "P", "In", "In", "In", "In", "In", "In", "P", "P", "P", "P", "P", "P", "Ga", "Ga", "Ga", "Ga", "Ga", "Ga", "P", "P", "P", "P", "P", "P", "In", "In", "In", "In", "In", "In", "P", "P", "P", "P", "P", "P", "Ga", "Ga", "Ga", "Ga", "Ga", "Ga", "P", "P", "P", "P", "P", "P", "In", "In", "In", "In", "In", "In", "P", "P", "P", "P", "P", "P", "Ga", "Ga", "Ga", "Ga", "Ga", "Ga", "P", "P", "P", "P", "P", "P", "In", "In", "In", "In", "In", "In", "Se", "Se", "Se", "Se", "Se", "Se", "Cu", "Ga", "Cu", "Se", "Cu", "Se", "Se", "Se", "Se", "Cu", "Se", "Se", "Cu", "Cu", "Cu", "Cu", "Se", "Se", "Se", "Se", "Se", "Se", "Se", "Se", "Se", "Se", "Cu", "Cu", "Cu", "Cu", "Se", "Se", "Se", "Se", "Se", "Se", "Se", "Se", "Cu", "Cu", "Cu", "Cu"], "cartesian_positions_angstrom": [[3.14, 8.77, -20.232], [7.982, 2.757, -19.857], [4.07, 2.83, -19.259], [2.48, 9.929, -18.197], [6.568, 10.489, -18.136], [5.708, 8.286, -17.819], [8.375, 0.84, -18.429], [8.022, 7.004, -17.953], [1.135, 4.634, -17.934], [5.471, 4.846, -17.341], [3.693, 11.728, -17.327], [1.919, 8.152, -16.434], [3.145, 5.74, -16.624], [1.867, 1.14, -16.63], [6.211, 5.734, -15.23], [1.963, 9.802, -14.635], [4.047, 1.956, -14.231], [7.759, 10.075, -14.153], [7.863, 2.032, -14.21], [0.234, 6.019, -14.19], [4.183, 10.029, -14.145], [4.124, 5.947, -14.095], [7.982, 8.051, -12.763], [-0.04, 0.108, -12.75], [8.019, 3.93, -12.77], [4.006, 12.076, -12.734], [4.012, 3.805, -12.723], [4.007, 8.102, -12.681], [1.982, 0.01, -11.464], [1.983, 8.01, -11.444], [2.007, 3.993, -11.448], [6.01, 7.979, -11.418], [5.99, 0.027, -11.404], [6.018, 4.007, -11.444], [2.006, 5.994, -9.9], [1.995, 10.03, -9.901], [5.995, 5.979, -9.869], [2.0, 1.991, -9.893], [6.005, 10.019, -9.89], [6.01, 2.019, -9.87], [3.992, 6.005, -8.328], [3.997, 10.007, -8.344], [0.006, 5.999, -8.339], [0.008, 2.004, -8.326], [0.001, 10.003, -8.337], [3.997, 2.009, -8.332], [0.001, -0.001, -7.026], [0.004, 4.003, -7.022], [0.001, 8.003, -7.03], [4.003, 12.009, -7.031], [3.996, 4.002, -7.021], [3.998, 8.011, -7.028], [6.003, -0.0, -5.717], [6.003, 4.003, -5.716], [6.002, 8.004, -5.719], [2.003, 12.006, -5.716], [2.0, 4.004, -5.709], [2.0, 8.004, -5.715], [6.003, 10.005, -4.164], [6.003, 2.001, -4.164], [6.003, 6.003, -4.164], [2.001, 10.005, -4.164], [2.001, 2.001, -4.164], [2.001, 6.003, -4.164], [8.004, 10.005, -2.616], [0.0, 2.001, -2.616], [0.0, 6.003, -2.616], [4.002, 10.005, -2.616], [4.002, 2.001, -2.616], [4.002, 6.003, -2.616], [0.0, 0.0, -1.308], [0.0, 4.002, -1.308], [0.0, 8.004, -1.308], [4.002, 12.006, -1.308], [4.002, 4.002, -1.308], [4.002, 8.004, -1.308], [6.003, 0.0, 0.0], [6.003, 4.002, 0.0], [6.003, 8.004, 0.0], [2.001, 12.006, 0.0], [2.001, 4.002, 0.0], [2.001, 8.004, 0.0], [6.003, 10.005, 1.549], [6.003, 2.001, 1.549], [6.003, 6.003, 1.549], [2.001, 10.005, 1.549], [2.001, 2.001, 1.549], [2.001, 6.003, 1.549], [8.004, 10.005, 3.098], [0.0, 2.001, 3.098], [0.0, 6.003, 3.098], [4.002, 10.005, 3.098], [4.002, 2.001, 3.098], [4.002, 6.003, 3.098], [0.0, 0.0, 4.406], [0.0, 4.002, 4.406], [0.0, 8.004, 4.406], [4.002, 12.006, 4.406], [4.002, 4.002, 4.406], [4.002, 8.004, 4.406], [6.003, -0.003, 5.715], [6.003, 4.0, 5.715], [6.003, 8.002, 5.717], [2.001, 12.002, 5.714], [2.001, 4.0, 5.713], [2.001, 8.002, 5.719], [1.998, 1.998, 7.261], [6.002, 1.998, 7.265], [2.001, 5.998, 7.267], [6.001, 10.003, 7.268], [6.002, 5.999, 7.268], [2.001, 10.004, 7.27], [-0.0, 1.988, 8.814], [3.997, 1.998, 8.812], [4.002, 10.008, 8.821], [8.002, 10.002, 8.819], [4.001, 5.997, 8.822], [8.004, 5.994, 8.82], [4.001, 8.004, 10.125], [0.004, 8.001, 10.125], [3.997, 0.006, 10.135], [-0.002, 3.985, 10.116], [-0.004, -0.008, 10.14], [3.999, 3.991, 10.123], [6.006, 8.019, 11.426], [2.003, 8.03, 11.436], [5.994, -0.002, 11.439], [1.998, -0.018, 11.441], [6.004, 3.964, 11.438], [1.995, 3.983, 11.439], [6.027, 5.993, 12.922], [1.985, 6.009, 12.938], [5.949, 10.004, 13.011], [2.039, 10.005, 13.046], [1.936, 1.982, 12.986], [6.038, 1.98, 13.02], [7.978, 10.201, 14.604], [4.015, 9.999, 14.657], [4.018, 6.057, 14.603], [7.998, 6.047, 14.63], [0.002, 1.901, 14.692], [3.967, 1.835, 14.65], [-0.028, 3.965, 15.913], [4.019, 3.95, 15.861], [-0.14, 8.2, 15.923], [2.082, 7.973, 16.74], [5.976, 6.19, 17.692], [5.959, 3.862, 17.224], [2.035, 4.061, 17.272], [6.067, 8.466, 17.401], [2.155, 10.003, 17.813], [2.122, 6.238, 18.366], [8.101, 11.554, 19.17], [7.858, 5.942, 19.114], [7.421, 3.961, 20.501], [6.579, 9.562, 19.431], [2.763, 3.76, 19.585], [3.44, 9.952, 19.86], [4.035, 0.14, 18.865], [4.426, 5.583, 19.615], [7.336, 1.551, 20.642], [7.52, 7.657, 20.739], [3.366, 1.607, 20.556], [3.06, 7.504, 20.273], [1.291, 10.681, 21.038], [1.493, 4.558, 21.554], [5.304, 10.43, 21.3], [5.483, 4.748, 21.659], [1.378, 0.906, 21.933], [1.494, 6.95, 22.057], [5.376, 0.878, 21.843], [6.32, 6.752, 22.602], [1.56, 2.902, 23.307], [1.713, 8.748, 23.607], [5.359, 2.418, 23.692], [5.74, 8.97, 23.283], [8.465, 12.077, 24.075], [7.188, 5.613, 24.547], [3.984, 11.543, 24.455], [3.349, 5.4, 24.834], [7.491, 3.167, 24.498], [7.754, 9.749, 24.544], [3.236, 3.002, 25.085], [3.785, 9.158, 24.748]]}}], "notes_on_the_results": {"notes": ["in 2 of its 3 cells the two crystals have mixed, so the interface isn't abrupt: the barrier there is that of the mixed layer found, and not of the contact's own crystal and face, and the interface energy includes the heat of that reaction, as far as this thin cell and short search let it go", "the search could add or remove atoms at the chemical potentials given, as if from a reservoir, and the interface energy includes what that gained; had the two crystals been their only source, with pure elements left over or the alloy's proportions shifted, the same cells would give −0.07 J/m², or less if those elements reacted in turn", "along (001) this ordered alloy is a stack of pure planes, and the search tried only three of each face's four endings, so which parent compound's layer meets the contact, and a surplus of up to a plane, may come from that limit or from only a slight preference"]}, "run_times": ["structure search with the learned potential PET-MAD, 4 runs (110 to 187 atoms): 637 to 1,076 s each on 16 vCPUs (AMD EPYC).", "r²SCAN relaxation in our DFT code, 3 runs (110 to 184 atoms): 183 to 673 s each on 16 vCPUs (AMD EPYC, Intel Xeon).", "r²SCAN single point in our DFT code (142 atoms): 591 s on 60 vCPUs (Intel Xeon).", "r²SCAN single point in our DFT code (110 atoms): 160 s on 16 vCPUs (AMD EPYC).", "r²SCAN single point in our DFT code (184 atoms): 139 s on 60 vCPUs (AMD EPYC)."]}